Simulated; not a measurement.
{"formula": "Na2Se3", "space_group": "Pnma", "property": "point defect", "of": {"defect": "As on Se's site", "site": ["Se", "4c", 0.3813, 0.25, 0.197]}, "method": {"name": "DD-RSH-CAM supercell at one k-point, with the atoms held where r²SCAN left them after a search in PBEsol, and corrected for its size", "program": "VASP 6.6.1, with our DFT code for the band gap and the permittivities, our DFT code for the search for higher spins, and pydefect 0.10.1 for the correction", "known_error": "Four deep acceptors' levels were 0.4 to 1.2 eV deeper than measured."}, "notes": ["Only the nearest neighbours are listed, so longer bonds may be left out."], "caution": "Some of these results are doubtful; see the notes after them.", "values": {"host_band_gap_eV": 1.8, "stable_charges": [1, 0, -1], "transition_levels": [{"charges": "+1/0", "above_valence_band_eV": null, "below_conduction_band_eV": null}, {"charges": "0/-1", "above_valence_band_eV": 1.5, "below_conduction_band_eV": 0.3}]}, "structure": {"cell": {"a": 14.012, "b": 8.409, "c": 4.204}, "sites": [["Na", "8d", 0.1216, 0.0265, 0.2003], ["Se", "4c", 0.0204, 0.25, 0.647], ["Se", "4c", 0.2455, 0.25, 0.843], ["Se", "4c", 0.3813, 0.25, 0.197]], "relaxed_in": "r²SCAN", "starting_structure": "a guess, made by putting other elements into another crystal's structure, and relaxing or resizing it with learned potentials"}, "ground_state": {"method": "r²SCAN", "program": "our DFT code", "energy_above_hull_meV_per_atom": 0, "magnetic_order": "none"}, "notes_on_the_results": {"notes": ["Charges from +1 to −1 were calculated, in a supercell of 80 atoms whose images lie 11.9 Å apart. There, at one mean-value k-point, away from Γ, VASP relaxed eleven defect structures with PBEsol, and then, with r²SCAN, the best at each charge that the defect held. A relaxation stops, often at its first step in the second functional, once it is predicted to gain under 4 meV more in the first or 8 meV in the second, and that gain is counted. One that runs out of steps may have up to 50 meV left. The size correction (after Kumagai and Oba) uses a static permittivity of 6.0 to 18.8 by axis. Of three sites it is on the one that is lowest at a charge of −1, by 0.55 and 0.63 eV in PBEsol. Its other charges were started only there, and on another site its levels may differ.", "VASP then ran DD-RSH-CAM on three of the defect's structures and on the perfect cell, with the atoms held. Those are the states that were stable in r²SCAN or might become so, and the hybrid hasn't tested any other charge. The valence-band top is the perfect cell's highest level, moved by r²SCAN's step from its k-point to the true top, and the gap of 1.8 eV is DD-RSH-CAM's by our DFT code. DD-RSH-CAM's share of exact exchange falls from 100% at short range to 15% at long range, which is the inverse of the crystal's electronic permittivity, and is half way between at 0.4 Å.", "As the Fermi level rises through the gap, the defect's charge goes from +1 to 0, then −1. (0/−1) lies 1.50 eV above the valence-band top and 0.30 eV below the conduction-band bottom.", "At a charge of −1, it has 2 Se at 2.48 Å, where Se had 2 Se at 2.42 Å. At a charge of 0, with one unpaired electron and 61% of the atoms' spin on one As, it has 2 Se at 2.40 Å, where Se had 2 Se at 2.42 Å. At a charge of +1, it has 2 Se at 2.35 Å, where Se had 2 Se at 2.42 Å.", "Where a closed shell's last filled and first empty orbitals lay close in energy and were at least partly localised, our DFT code relaxed it in r²SCAN both without spin and as a triplet. For the charge of +1, where they lay 0.28 eV apart, the triplet puts a hole into the valence band, and so isn't counted as a state of the defect; its total energy is 0.14 eV higher than the closed shell's. With the true, wider gap the defect might hold such a triplet, so the spin at +1 is unsure in r²SCAN. For the charge of −1, where they lay 0.35 eV apart, the triplet puts an electron into the conduction band, and so isn't counted as a state of the defect; its total energy is 0.20 eV higher than the closed shell's. Our DFT code then ran DD-RSH-CAM on both spins, each held at its own structure in r²SCAN. In DD-RSH-CAM the triplet at +1 puts a carrier into a band. At the closed shell's structure instead, the triplet puts a carrier into a band. In DD-RSH-CAM the triplet at −1 is 0.36 eV higher than the closed shell. At the closed shell's structure instead, the triplet puts a carrier into a band. No state with opposed spins and no net moment was sought.", "At a charge of +1, DD-RSH-CAM leaves a force of 0.8 eV/Å, net of any in the perfect cell, on an atom, so that state might gain up to some tenths of an eV by relaxing.", "In the study in r²SCAN, the last electron at a charge of −1 is bound hardly more deeply, if at all, than one that traps itself in the perfect crystal, which gains perhaps 0.23 eV with its self-interaction avoided. So it may belong or pass to the host, and that charge may not be stable.", "With two or more holes, this defect may have a lower structure than the search found, since the atoms around it can then bond or move in more ways than were tried. So the values that this is likeliest to change aren't given, and the others are for the structures that were found.", "The remaining notes are on the crystal's structure and ground state.", "Learned potentials relaxed some other structures of this formula and put them higher, and DFT didn't calculate them, so one may still be lower.", "At its size, the gap in r²SCAN is typically 20 to 40% too narrow, by our tests, and can be under half the real one."]}, "run_times": {"this_property": ["Our DFT code, r²SCAN DFPT permittivity and Born charges with their ground state (20 atoms, 48 k-points, further k-points of its own for the field's response): 1.9 min on 16 vCPUs (Intel Xeon).", "Our DFT code, RPA@r²SCAN dielectric matrix at one q-point with its ground state (20 atoms, 2 k-points, 2,067 empty bands, 150 eV screening cutoff): 2.8 min on 16 vCPUs (Intel Xeon).", "Our DFT code, DD-RSH-CAM single point (20 atoms, 32 k-points): 3.1 min on 32 vCPUs (Intel Xeon).", "Our DFT code, DD-RSH-CAM's screened stand-in single point with band energies (20 atoms, 32 k-points, bands at 2 k-points): 3.7 min on 32 vCPUs (Intel Xeon).", "Our DFT code, r²SCAN single point (20 atoms, 30 k-points): 29 s on 4 vCPUs (Intel Xeon).", "Our DFT code, HSE06 single point with band energies (20 atoms, 32 k-points, bands at 2 k-points): 2.7 min on 32 vCPUs (Intel Xeon).", "Our DFT code, r²SCAN single point with band energies (20 atoms, 42 k-points, bands at 4 k-points): 45 s on 4 vCPUs (Intel Xeon).", "Our DFT code, r²SCAN DFPT Γ-point phonons, permittivity and Born charges with their ground state (20 atoms, 48 k-points, further k-points of its own for the field's response): 3.3 min on 16 vCPUs (Intel Xeon).", "Our DFT code, r²SCAN DFPT Γ-point phonons with their ground state (20 atoms, 180 k-points): 4.6 min on 16 vCPUs (Intel Xeon).", "pydefect, finite-size charge corrections, 18 runs: 2 to 4 s each on 4 vCPUs (AMD EPYC), summing to 51 s.", "Our DFT code, r²SCAN relaxation of a supercell's atoms, to compare its spins, 4 runs (80 atoms, 1 k-point): from 2.9 min (1 step) to 77 min (spin-polarised, 15 steps) on 4 vCPUs (Intel Xeon), summing to 99 min.", "Our DFT code, DD-RSH-CAM single point of a supercell, to compare its spins, 6 runs (80 atoms, 1 k-point): from 4.1 min to 36 min (spin-polarised) on 4 vCPUs (Intel Xeon), summing to 74 min.", "Its runs, timed or not, include those on the perfect crystal, and the semilocal search for the defect's structures."]}}